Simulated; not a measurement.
{"formula": "Ba2Cu3O4F2", "space_group": "I4/mmm", "property": "relaxed structure and formation energy", "method": {"name": "r²SCAN+U (U = 3 eV on Cu)", "program": "dft", "known_error": "On oxides, oxysalts and halides of mono- and divalent Cu in our tests, each left out of the fit of its elements' energies, it missed measured formation enthalpies by 0.02 eV per atom on average. Its competing phases and elements may have used any of our builds. Put on one zero, their energies agreed within 0.13 meV per atom in nine of ten, but about one magnetic run in fifty ended in another state."}, "notes": ["A learned potential took the relaxation's first steps, and DFT finished it. No distortion of lower symmetry was looked for, except any that an order of spins or orbitals brings, so the crystal may be unstable against one.", "The hull is built from a list of measured and predicted phases of these elements, in the same method. Most of those were relaxed by a learned potential and then loosely by DFT, which in a few left the potential's cell as it was.", "The energies of the metals with a U, and of O₂, F₂ and Cl₂, each have a shift that is fitted to measured formation enthalpies.", "A label such as Cu1 counts that element's sites, in the structure's order.", "The formation energy is relative to bcc Ba, Cu's fitted energy, O₂'s fitted energy and F₂'s fitted energy.", "Our list of phases has no other structure of this formula, so none was compared.", "In our tests on ten oxides and oxychlorides of divalent Cu, the gap in r²SCAN with a U missed measured ones by 0.4 eV on average, and was from 1.0 too narrow to 0.4 too wide.", "r²SCAN+U can choose the wrong magnetic order, or give one to a crystal that really has none."], "caution": "Some of these results are doubtful; see the notes after them.", "values": {"formation_energy_eV_per_atom": -2.106, "energy_above_hull_meV_per_atom": 30, "band_gap_eV": 0.89, "gap_is_direct": false, "least_direct_gap_eV": 1.85, "density_g_per_cm3": 5.87, "volume_Å3_per_atom": 14.59, "magnetic_order": "ferrimagnetic", "kind_of_order_is_decided_in_this_method": false, "net_moment_μB_per_formula_unit": 1.0, "dimensions_of_bonding": 3, "is_polar": false, "nearest_neighbours_Å": {"Cu–O": 1.92, "Cu–F": 2.67, "Ba–O": 2.76}, "neighbours": {"Ba": "4 O at 2.76 Å and 4 F at 2.83 Å", "Cu1": "4 O at 1.92 Å [CuO₄ square]", "Cu2": "4 O at 1.94 Å and 2 F at 2.67 Å [CuO₄ square]", "O": "3 Cu (1 at 1.92 and 2 at 1.94 Å) and 2 Ba at 2.76 Å", "F": "2 Cu at 2.67 Å and 4 Ba at 2.83 Å"}, "shortest_distances_of_other_pairs_Å": {"Cu–Cu": 2.74, "Ba–Cu": 3.36, "Ba–Ba": 3.9}, "lowest_mixture_of_other_formulas": [{"formula": "CuO", "space_group": "C2/c", "share_of_atoms": 0.364, "formation_energy_eV_per_atom": -0.813, "structure_is_from": "the Materials Project"}, {"formula": "BaCuO2", "space_group": "Cmcm", "share_of_atoms": 0.364, "formation_energy_eV_per_atom": -1.914, "structure_is_from": "the Materials Project"}, {"formula": "BaF2", "space_group": "Fm-3m", "share_of_atoms": 0.273, "formation_energy_eV_per_atom": -4.197, "structure_is_from": "the Materials Project"}], "energy_above_that_mixture_meV_per_atom": 30}, "structure": {"cell": {"a": 5.478, "c": 10.694}, "sites": [["Ba", "4e", 0, 0, 0.3176], ["Cu", "2a", 0, 0, 0], ["Cu", "4c", 0, 0.5, 0], ["O", "8h", 0.2477, 0.2477, 0], ["F", "4d", 0, 0.5, 0.25]], "relaxed_in": "r²SCAN+U (U = 3 eV on Cu)", "before_relaxation": {"source": "a calculated one from the Open Quantum Materials Database", "space_group": "I4/mmm", "cell": {"a": 5.438, "c": 10.789}, "sites": [["Ba", "4e", 0, 0, 0.3153], ["Cu", "2a", 0, 0, 0], ["Cu", "4c", 0, 0.5, 0], ["O", "8h", 0.2458, 0.2458, 0], ["F", "4d", 0, 0.5, 0.25]]}}, "notes_on_the_results": {"notes": ["Through its 4 O and 4 F, Ba shares faces with 1 Ba and 4 Cu, edges with 4 Ba, and corners with 4 Ba and 8 Cu. Through its 4 O, Cu1 shares edges with 4 Cu, and corners with 8 Ba. Through its 4 O and 2 F, Cu2 shares faces with 4 Ba, edges with 2 Cu, and corners with 4 Ba and 6 Cu (Cu–O/F–Cu 179 to 180°).", "The magnetic order is undecided, since the lowest states are too close to rank with confidence.", "Occupations of the d shells' natural orbitals, out of 1 for each spin, with U = 3 eV on Cu: Cu1, majority 1.00 × 3, 0.99, 0.97 and minority 1.00 × 3, 0.96, 0.41; Cu2, majority 1.00 × 3, 0.98, 0.97 and minority 1.00 × 3, 0.98, 0.39.", "The electrons with a U may settle in several states, and this is the lowest that a search found in this cell.", "The band gap is indirect, from the zone-boundary point k = (0, 0, 1) to the zone-boundary point k = (0.5, 0.5, 0.5). Both edges of the gap belong to the majority spin. The least direct gap within one spin lies at the zone-boundary point k = (0.5, 0, 0.5). Here k is in the reciprocal axes of the conventional cell."]}, "run_times": {"relaxation_and_ground_state": ["The learned potential PET-MAD, first guess at the structure, which DFT may not use (11 atoms): 14 s on 4 vCPUs (AMD EPYC).", "r²SCAN+U single point, 10 runs (11 atoms): from 6 s (200 k-points, light settings) to 27 s (256 k-points, spin-polarised) on 4 vCPUs (AMD EPYC), summing to 2.2 min.", "r²SCAN+U single point, 7 runs (spin-polarised): from 11 s (11 atoms, 600 k-points) to 24 s (22 atoms, 108 k-points, light settings) on 16 vCPUs (AMD EPYC), summing to 1.9 min.", "r²SCAN+U search for the lowest filling of the orbitals, 2 runs (11 atoms, 16 k-points, spin-polarised, light settings): 7 to 52 s each on 4 vCPUs (AMD EPYC).", "r²SCAN+U relaxation, 3 runs (spin-polarised): from 17 s (11 atoms, 256 k-points, 5 steps) to 26 s (22 atoms, 128 k-points, 5 steps) on 16 vCPUs (AMD EPYC), summing to 61 s.", "r²SCAN+U single point with band energies, 2 runs (11 atoms, 256 k-points, spin-polarised): 15 s (bands at 64 k-points) and 22 s (bands at 141 k-points) on 16 vCPUs (AMD EPYC).", "Together these used 71 vCPU-minutes."]}}